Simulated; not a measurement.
{"fragment": "SiBr3CH3", "formula": "SiCH3Br3", "face": "C54-TiSi₂(131)", "about": "Part of a network of reactions for the thermal atomic layer deposition of TiSi2 on itself. The slab was cut from the crystal at rev-vdW-DF2's lattice (a = 4.805, b = 8.267, c = 8.541 Å), and is 7.5 Å thick, with its lowest 50% of atoms held and Si and Ti outermost. In rev-vdW-DF2 its surface energy is 10% above that of the lowest face that was tried, (111), at chemical potentials midway between those of the film's equilibria with its two neighbouring solids. In rev-vdW-DF2's tests of this slab with Cl, CO and an adatom, a finer k-mesh than the energies' moved an energy of adsorption by up to 0.01 eV (0.8%), a wider cell (where the site was the same) by 0.008 eV (0.5%), and more held layers by 0.01 eV (0.7%), where the percentages are of those energies' mean size. By rev-vdW-DF2's static energies this ending would take up more Si even at the film's Si-poor limit, so a lone fragment here binds to a face that would probably be partly covered. The film is taken to be this form of the crystal, though it may grow in another, or be amorphous.", "method": "Plane-wave PAW DFT. rev-vdW-DF2 made the structures and vibrations, from starts that learned potentials proposed, and r²SCAN+rVV10, optB88-vdW and RPBE are single points on those structures. optB88-vdW is close kin to rev-vdW-DF2, so their agreement shows little, and RPBE has no dispersion, so it binds large fragments too weakly. A star marks what is adsorbed. Each fragment is alone in its cell on a clean face, where a film that grows is crowded and rough. Energies are electronic, with no zero-point energy unless they say so. The slab is Ti24Si48, with its lowest 36 atoms held, in a cell of 1.11 nm² by 27.5 Å, with a dipole correction. Its k-mesh is 2×2 shifted for structures and 3×3 shifted for energies, which are extrapolated from a Gaussian smearing of 0.2 eV. Each energy had a search for lower electronic states. rev-vdW-DF2's also tested for a magnet, and the other methods have spin only where it found one. Free molecules and solids were relaxed in rev-vdW-DF2 too, in cells and meshes of their own, and each method has one cutoff for them and the slab. Atoms count as bonded within 1.22 times the sum of their covalent radii plus 0.1 Å, and hollows of different stacking aren't told apart. Wavenumbers are with the slab held still, so by the reduced mass the stretch of a bond to one of its atoms is too low, by up to about half where that atom is much the lighter.", "search": "The learned potential PET-MAD relaxed 112 starts, which were made by bringing the free molecule down onto the face, so a form that lies behind a barrier isn't among them. It then tried 96 changes to the lowest. Another learned potential relaxed 144 more starts. DFT relaxed 5 of the proposed structures.", "known_errors": ["Against 9 binding energies of H, O and small molecules on Ru, Rh and Ir, derived from measurements, the mean absolute error was 0.33 eV (29% of the mean size) in rev-vdW-DF2, 0.49 (43%) in r²SCAN+rVV10, 0.33 (29%) in optB88-vdW and 0.29 (25%) in RPBE. In rev-vdW-DF2, all of them were too strong. RPBE's error is mostly that of NH₃ and two alkanes, which it binds too weakly or not at all. In rev-vdW-DF2, 7 differences between them of over 0.2 eV (0.61 on average) were 25% off, and 100% had the right sign. So rev-vdW-DF2 missed our pass mark (0.2 eV and 25%, with differences under 50% off and 85% right in sign). Trends between faces are barely tested. No measured case had a halogen, a precursor or a large ligand, or was on Mo or a compound.", "A random 75 early fragments were searched again, about three times as hard and from another seed. In rev-vdW-DF2 that found a state over 0.1 eV lower (3% of a mean formation energy) in 6 of them, by at most 0.8 eV. The larger ones among them had had about 50 to 65 starts on PET-MAD, where later ones have 112."], "adsorption_energy_eV": {"reaction": "SiBr3CH3(g) → SiBr3CH3*", "rev-vdW-DF2": -1.16, "r²SCAN+rVV10": -1.18, "optB88-vdW": -1.25, "RPBE": -0.08, "range": "1.17 eV, 128% of their mean size (0.09 eV without RPBE)", "signs": "agree"}, "formation_energy_eV": {"reaction": "CH4(g) + SiH4(g) + 3 HBr(g) → SiBr3CH3* + 4 H2(g)", "rev-vdW-DF2": -3.41, "r²SCAN+rVV10": -3.53, "optB88-vdW": -3.57, "RPBE": -1.94, "range": "1.63 eV, 52% of their mean size (0.16 eV without RPBE)", "signs": "agree"}, "desorption": {"about": "Whole, by detailed balance with an ideal gas, assuming that every collision sticks with no barrier, on 15 sites a nm². It may react sooner. The adsorbate's atoms vibrate harmonically on a rigid slab, with imaginary modes and those under 50 cm⁻¹ raised to that, which understates the entropy of what is loosely bound.", "°C": [200, 300, 400], "rev-vdW-DF2_zero_point_change_on_adsorbing_eV": -0.0, "free_energy_of_adsorption_at_10_Pa_eV": {"rev-vdW-DF2": [0.12, 0.37, 0.62], "r²SCAN+rVV10": [0.09, 0.35, 0.6], "optB88-vdW": [0.02, 0.28, 0.53]}, "log10_rate_constant_per_s": {"rev-vdW-DF2": [4.9, 6.9, 8.3], "r²SCAN+rVV10": [4.7, 6.7, 8.1], "optB88-vdW": [3.9, 6.1, 7.6], "range": [1.0, 0.8, 0.7]}, "unbound_at_this_structure_or_too_weakly_bound_for_a_rate_in": ["RPBE"]}, "in_rev-vdW-DF2": {"bonded": "Br to 1 Ti (×2)", "bonds_to_the_slab_Å": {"Br6–Ti(s)": [2.79], "Br7–Ti(s)": [2.75]}, "own_bonds_Å": {"C1–H2": 1.1, "C1–H3": 1.1, "C1–H4": 1.1, "C1–Si5": 1.85, "Si5–Br6": 2.29, "Si5–Br7": 2.3, "Si5–Br8": 2.22}, "bader_charge_e": -0.11, "bader_charges_e": {"C1": -0.78, "H2": 0.05, "H3": 0.06, "H4": 0.05, "Si5": 2.43, "Br6": -0.65, "Br7": -0.65, "Br8": -0.64}, "work_function_eV": {"clean": 4.38, "with_it": 3.79}, "d_band_centre_of_the_bonded_atoms_when_clean_eV": 0.95, "largest_move_of_a_slab_atom_Å": 0.08, "wavenumbers_cm-1": "21 25 37 45 55 63 98 120 127 133 157 169 260 370 418 720 772 775 1229 1372 1377 2915 3000 3033", "poses_and_their_eV_above_it_on_the_structures_mesh": [["Br to 1 Ti (×2)", 0.0], ["Br to 1 Ti", 0.22]], "structure_Å": "C1 0.00 0.00 3.42; H2 0.90 0.26 3.99; H3 0.28 -0.19 2.37; H4 -0.45 -0.91 3.84; Si5 -1.21 1.39 3.54; Br6 -3.25 0.91 2.62; Br7 -0.30 3.32 2.68; Br8 -1.67 1.90 5.66; Ti(s) -3.44 0.01 -0.01; Ti(s) 0.18 3.22 -0.02"}, "run_times": ["a search for a fragment's poses with the learned potential PET-MAD (80 atoms): 530 s on 16 vCPUs (AMD EPYC).", "relaxations with a learned potential, and not DFT (80 atoms): 31 s on one shared H100.", "rev-vdW-DF2 relaxation of a slab, 6 runs (72 to 80 atoms): 31 to 368 s each on 16 vCPUs (AMD EPYC, Intel Xeon).", "rev-vdW-DF2 single point on a slab, with a search for lower electronic states, 3 runs (72 to 80 atoms): 82 to 1,055 s each on 16 vCPUs (Intel Xeon).", "r²SCAN+rVV10 single point on a slab, with a search for lower electronic states, 2 runs (72 to 80 atoms): 293 to 370 s each on 16 vCPUs (Intel Xeon).", "optB88-vdW single point on a slab, with a search for lower electronic states, 2 runs (72 to 80 atoms): 39 to 81 s each on 16 vCPUs (AMD EPYC).", "RPBE single point on a slab, with a search for lower electronic states, 2 runs (72 to 80 atoms): 34 to 40 s each on 16 vCPUs (AMD EPYC).", "rev-vdW-DF2 force constants of an adsorbate by finite differences in the DFT code, 2 runs (80 atoms): 374 to 396 s each on 16 vCPUs (AMD EPYC)."]}